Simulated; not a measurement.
{"molecule": "VBr2", "what": "The cross section and rate for the ionisation of vanadium dibromide by electrons, with its polarisability, in the gas", "formula": "Br2V", "about": "Each species is calculated as one molecule in vacuum, in its lowest form found. Molecules are chosen to fill series, and some have never been made.", "series": ["The ions of MBr2, in the gas", "The ions of VX2, in the gas", "The ions of VBrₙ, in the gas"], "method": {"structure": "The lowest form found of the neutral, a quartet, from starts that the learned potential OrbMol-v2 proposed. It was relaxed in ωB97X-D3(BJ), in PySCF.", "cross_section": "The binary-encounter-Bethe (BEB) model of Kim and Rudd (Phys. Rev. A 50, 3954), a formula with no fitted constant, on the binding and kinetic energies of Hartree–Fock orbitals from PySCF 2.15.1. Those are in def2-TZVP. The level with the largest share (74%) of the orbital that ωB97X-D3(BJ)'s ion lacks is moved to ωB97M-V's vertical ionisation energy, as is any that lies above that, and the others keep Hartree–Fock's energies, which are often too deep. The rates depend strongly on those levels, so they're rougher than the peak. It's the total over all the ions that a collision gives, but leaves out excitation followed by autoionisation. Orbitals of like energies are listed together. Atoms beyond Ne have that basis uncontracted, and SBKJC core potentials, after Huo and Kim (Chem. Phys. Lett. 319, 576). Ionisation from those cores is left out.", "on_G₀W₀'s_levels": "The same sum, on ωB97X-D3(BJ)'s orbitals in that basis, with their binding energies from PySCF's G₀W₀ (density-fitted, by analytic continuation), and with no level moved. Each estimates a band of the photoelectron spectrum, without spin–orbit coupling, though beyond about 20 eV a real band often breaks up into satellites. Levels that DFT puts deeper than 40 eV only keep DFT's energies, and are marked so. A level's make-up is Löwdin's, in the free atoms' orbitals. Each spin has levels of its own, which only roughly stand for the ion's multiplets.", "dipole_and_polarisability": "ωB97M-V without its VV10 term, in PySCF, with all electrons in x2c-TZVPPall and diffuse functions. The polarisability is the electronic part alone, from the dipole in small static fields."}, "checks_against_measurements": ["On 1 measured peak cross section of a transition metal's compound, BEB on Hartree–Fock's levels is off by 0.30 Å² (2.0%), but that is too few to judge. BEB on G₀W₀'s levels is off by 9.7%.", "The rates, and the cross sections away from the peak, aren't checked.", "On 23 measured first photoelectron bands of transition metals' compounds (mostly closed shells), G₀W₀ is off by a mean of 0.25 eV (2.6%) and at most 0.7 eV, which passes the limit of 5% that was set beforehand. Their deeper levels aren't checked.", "On 16 measured polarisabilities (of hydrides, halides, three metallocenes and OsO4), ωB97M-V is off by a mean of 0.31 Å³ (3.6%), which passes the limit of 6% that was set beforehand, as do its trends. It had no case like this one, so this counts as unchecked."], "vertical_ionisation_energy_eV": {"ωB97M-V": 9.36, "PBE0-D3(BJ)": 9.14, "r²SCAN-D4": 9.0, "B2GP-PLYP-D3(BJ)": 9.21, "CCSD(T)": 9.28}, "Hartree–Fock_orbitals_[binding_eV,kinetic_eV,electrons]": [[11.3, 23.4, 2], [11.4, 17.3, 6], [11.5, 47.4, 1, "moved to the ionisation energy"], [11.9, 20.7, 2], [13.2, 20.3, 1], [14.7, 121.6, 2], [15.4, 84.8, 1], [27.5, 14.1, 4], [52.7, 73.6, 3], [59.9, 74.5, 3], [85.8, 40.6, 1], [91.8, 40.8, 1]], "BEB_cross_section_Å²": {"10 eV": 0.0379, "12 eV": 0.477, "15 eV": 2.58, "20 eV": 5.57, "30 eV": 8.9, "50 eV": 11.1, "70 eV": 11.3, "100 eV": 10.7, "200 eV": 8.22, "500 eV": 4.75, "1000 eV": 2.87}, "its_peak": {"eV": 64, "Å²": 11.3}, "BEB_rate_coefficient_for_Maxwellian_electrons_m³_per_s": {"kT = 2 eV": {"value": 3.6e-16, "with_the_methods'_highest_and_lowest_ionisation_energies": [3.6e-16, 3.8e-16]}, "kT = 3 eV": {"value": 3.1e-15, "with_the_methods'_highest_and_lowest_ionisation_energies": [3.1e-15, 3.1e-15]}, "kT = 5 eV": {"value": 1.9e-14, "with_the_methods'_highest_and_lowest_ionisation_energies": [1.9e-14, 2e-14]}, "kT = 10 eV": {"value": 9.2e-14, "with_the_methods'_highest_and_lowest_ionisation_energies": [9.2e-14, 9.3e-14]}}, "on_G₀W₀'s_levels": {"G₀W₀_levels_[binding_eV,kinetic_eV,electrons,make-up]": [[9.7, 77.2, 1, "51% V 3d, 26% V 4s"], [10.2, 87.9, 2, "62% V 3d, 36% Br 4p"], [11.0, 17.3, 4, "99% Br 4p"], [11.2, 19.8, 2, "90% Br 4p"], [11.4, 59.1, 2, "52% Br 4p, 48% V 3d"], [11.5, 21.1, 2, "98% Br 4p"], [12.6, 22.9, 1, "80% Br 4p"], [13.1, 49.6, 1, "58% Br 4p, 34% V 3d"], [23.6, 14.3, 4, "93% Br 4s"], [47.3, 73.7, 2, "100% V 3p", "DFT's"], [48.3, 72.9, 1, "99% V 3p", "DFT's"], [51.0, 74.2, 3, "100% V 3p", "DFT's"], [75.4, 40.4, 1, "99% V 3s", "DFT's"], [78.4, 40.7, 1, "99% V 3s", "DFT's"]], "BEB_cross_section_Å²": {"10 eV": 0.0103, "12 eV": 0.696, "15 eV": 2.95, "20 eV": 5.98, "30 eV": 9.51, "50 eV": 11.9, "70 eV": 12.2, "100 eV": 11.6, "200 eV": 8.97, "500 eV": 5.21, "1000 eV": 3.15}, "its_peak": {"eV": 65, "Å²": 12.2}, "BEB_rate_coefficient_for_Maxwellian_electrons_m³_per_s": {"kT = 2 eV": 4.2e-16, "kT = 3 eV": 3.5e-15, "kT = 5 eV": 2.1e-14, "kT = 10 eV": 9.9e-14}, "agreement": "Its first level, at 9.72 eV, is 4% above ωB97M-V's vertical ionisation energy without its spin–orbit shift. Its peak is 7% above that on Hartree–Fock's levels, and its rate at kT = 3 eV is 13% above theirs."}, "in_ωB97M-V": {"dipole_moment_D": 0.0, "mean_polarisability_Å³": 11.4}, "atoms_in_ωB97X-D3(BJ)_Å": "V 0.000 0.000 0.000; Br -1.972 0.500 1.180; Br 1.972 -0.500 -1.180", "run_times": ["ωB97X-D3(BJ) relaxations of a neutral species, with its vibrations, and its single points in four functionals and with spin–orbit coupling, and its ions at that structure, its Hartree–Fock orbitals and its dipole in small fields, in PySCF (3 atoms): 833 s on 4 vCPUs (AMD EPYC).", "ωB97X-D3(BJ) single points of a neutral and its cation, with the neutral's Hartree–Fock orbitals and G0W0 levels, in PySCF (3 atoms): 92 s on 4 vCPUs (AMD EPYC)."]}